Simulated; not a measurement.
{"formula": "Ba2O(SO4)", "space_group": "C2/m", "property": "lattice thermal conductivity", "of": {"temperature_K": 300}, "method": {"name": "the phonons' Boltzmann equation with three-phonon, four-phonon and isotope scattering, and wave-like tunnelling between branches, on forces from r²SCAN", "program": "The DFT code, phono3py 4.13 and FourPhonon 1.3, with our own scripts for the force constants", "known_error": "In our tests near 300 K, some in PBEsol, crystals that were too anharmonic for this method or had imaginary modes came out at 0.3 to 4 times the measured value."}, "notes": ["The crystal is taken as perfectly ordered, and any mixing of its elements on one kind of site, as in a solid solution, would usually lower the conductivity, and greatly if their masses differ widely.", "An element's sites are numbered in the order in which the structure lists them.", "Wavevectors q are in the reciprocal axes of the conventional cell.", "The remaining notes are on the crystal's structure and ground state.", "The gap in r²SCAN is typically 20 to 30% too narrow, by our tests."], "caution": "Some of these results are doubtful; see the notes after them.", "structure": {"cell": {"a": 14.367, "b": 5.845, "c": 7.504, "beta": 116.17}, "sites": [["Ba", "4i", 0.0224, 0, 0.2736], ["Ba", "4i", 0.3473, 0, 0.8906], ["S", "4i", 0.3315, 0, 0.3525], ["O", "4g", 0, 0.2479, 0], ["O", "4i", 0.221, 0, 0.3153], ["O", "4i", 0.3995, 0, 0.5679], ["O", "8j", 0.1489, 0.2918, 0.7412]], "relaxed_in": "r²SCAN", "starting_structure": "a calculated one from the Open Quantum Materials Database"}, "values": {"conductivity_W_per_m_K": null}, "ground_state": {"method": "r²SCAN", "program": "dft", "energy_above_hull_meV_per_atom": 28, "magnetic_order": "none"}, "notes_on_the_results": {"notes": ["The conductivity isn't settled, since the calculation gives its phonons a mean width of 33.8% of their frequencies, counting none as over 100%, which is too wide for the method, whose limit is 8%. That width may be the method's error, since the crystal has stiff bonds, with phonons up to 1190 cm⁻¹, and where such bonds swing, as in a molecular ion, this method can overstate four-phonon scattering. Without four-phonon scattering, whose calculated rates are unsure once they are so high, the mean width would be 5.8%. The fitted force constants give no imaginary phonon.", "The solution itself came to 0.72 W/(m K), as a mean over directions. That and the figures below may be far off, and count as no values. In our tests, crystals that were too anharmonic mostly came out at 0.4 to 0.9 times their measured conductivities, but CuI at 4 times. The force constants were fitted to the forces in 86 randomly displaced supercells, with Born charges found by perturbation theory with r²SCAN.", "By direction, the solution came to 0.54 W/(m K) along a, 1.02 along b and 0.60 along c.", "The heat capacity is 1.73 MJ/(m³ K). In displacements as large as classical thermal motion's, the cubic forces are 14% of the harmonic ones. The strongest bonds set that figure, which says little of a loosely held atom. Over all the modes, most of which carry little heat, the phonons' widths are on average 33.8% of their frequencies, and would be 5.8% without four-phonon scattering. Four-phonon collisions make 28% of the scattering of those that carry the heat.", "Half of the heat is carried by phonons below 328 cm⁻¹, and nine tenths below 442, in a spectrum that reaches 1190 and whose widest gap runs from 613 to 968. Half is carried by free paths of over 2.0 nm, in modes that hold 2.0% of the heat capacity. Half is carried by phonons that are faster than 2.5 km/s, and half by those that live longer than 0.57 ps. These medians follow whichever modes still carry the heat, so more scattering can raise them.", "By frequency, in steps of 50 cm⁻¹ from zero, the shares of the heat are 22, 3, 2, 4, 0, 4, 26, 12, 18 and 6%, with 1% above 500. By branch, counted from the lowest at each wavevector, the first 6 carry 9, 9, 4, 1, 0 and 0%, and the other 42 together 76%.", "These are the 8 modes with the largest shares of the heat on this mesh of 378 wavevectors, each with its number of equivalent wavevectors, its frequency, speed and lifetime, and their joint share: branch 1 at q = (1/3, 0, 0), ×2, 15 cm⁻¹, 1.7 km/s, 16 ps, 2.4%; branch 27 at q = (0, 1/9, 1/7), ×4, 332 cm⁻¹, 9.1 km/s, 0.52 ps, 1.9%; branch 2 at q = (0, 0, 1/7), ×2, 15 cm⁻¹, 2.5 km/s, 4.5 ps, 1.2%; branch 27 at q = (1/3, 1/9, −1/7), ×4, 323 cm⁻¹, 6.8 km/s, 0.52 ps, 1.1%; branch 3 at q = (0, 1/9, 0), ×2, 25 cm⁻¹, 3.8 km/s, 1.9 ps, 1.1%; branch 27 at q = (1/3, 1/9, 0), ×4, 323 cm⁻¹, 6.7 km/s, 0.52 ps, 1.1%; branch 27 at q = (1/3, 1/9, −2/7), ×4, 314 cm⁻¹, 5.7 km/s, 0.64 ps, 1.0%; branch 27 at q = (0, 1/9, 2/7), ×4, 313 cm⁻¹, 5.6 km/s, 0.65 ps, 1.0%. The modes nearest Γ also stand for the longer waves that the mesh misses, so their shares, and those of the lowest frequencies, depend on the mesh. The four-phonon rates are sampled at random, so the lifetime and share of a mode that is scattered mostly that way can be far off.", "It would be 47% higher without four-phonon scattering, the same with one isotope of each element, and the same by relaxation times, which treat every collision as resisting the flow. Tunnelling between modes gives 57% of it, or 0.41 W/(m K), which is left out of the shares of the heat above. Our own correction for the longest sound waves, which phono3py's mesh samples poorly, gives 2% of the conductivity. In grains of 100 nm, whose walls scatter every phonon, it is 0.71 W/(m K), or 99% as much. That includes 0.41 W/(m K) of tunnelling, which was calculated again with the walls' scattering added to the modes' widths. Of the heat in those grains, tunnelling aside, half is carried below 330 cm⁻¹ and nine tenths below 443, and the lowest three branches carry 22%. With tunnelling, the conductivity within such a grain is 0.53 W/(m K) along a, 1.01 along b and 0.60 along c. Tunnelling isn't calculated again for the mean values without four-phonon scattering and with one isotope of each element, but is held at 0.41 W/(m K).", "By the fitted force constants, the lowest optical mode at Γ is 47 cm⁻¹, with 81% of its kinetic energy on Ba (52% on Ba2 and 29% on Ba1) and 18% on O; and the lowest mode of the waves that double the cell, at q = (0, 0, 1/2), is 14 cm⁻¹, moving the atoms mostly along b, with 83% of its kinetic energy on Ba (43% on Ba1 and 40% on Ba2) and 15% on O (10% on O4). Under 40 cm⁻¹ the fit can be off by tens of cm⁻¹, and can hide a weak instability. A mode can be low because its atoms are heavy, so these shares needn't show which atom is held most loosely.", "At 300 K its phonons are strongly damped. Heat then also shifts their frequencies, which is left out, and can change the value by a third or more. The widths and the four-phonon share may be too high, and the conductivity too low, since the crystal has stiff bonds, with phonons up to 1190 cm⁻¹, and where such bonds swing, as in a molecular ion, this method can overstate four-phonon scattering.", "In its harmonic spectrum, by frozen waves, a mode at Γ or on the zone's boundary is too soft, beside the calculation's noise, to be sure of its frequency or that it's real."]}, "run_times": {"this_property": ["Drawing of randomly displaced supercells: 1 s on 4 vCPUs (AMD EPYC).", "r²SCAN single point, 68 runs: from 8 s (64 atoms, 4 k-points) to 22 s (80 atoms, 9 k-points) on 16 vCPUs (AMD EPYC), summing to 13 min.", "r²SCAN single point, 22 runs: from 11 s (48 atoms, 3 k-points) to 25 s (80 atoms, 2 k-points) on 4 vCPUs (AMD EPYC), summing to 6.7 min.", "r²SCAN DFPT permittivity and Born charges with their ground state (16 atoms, 36 k-points, further k-points of its own for the field's response): 17 s on 16 vCPUs (AMD EPYC).", "phono3py and FourPhonon, phonon Boltzmann transport with three-phonon scattering and randomly sampled four-phonon processes, after a fit of force constants to given forces (16 atoms, 378 three-phonon q-points): 5.3 min on 16 vCPUs (AMD EPYC).", "Together these used 5.4 vCPU-hours."]}}